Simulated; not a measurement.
{"formula": "BaNi4O8", "space_group": "R-3m", "property": "magnetic ground state among collinear orders", "method": {"name": "r²SCAN+U (U = 2.4 eV on Ni)", "program": "dft", "known_error": "On oxides and halides with a U in our tests, it told rightly whether a magnet has a net moment or is an antiferromagnet in 158 of 184, missed measured ordered moments by 0.3 μB on average, and gave an order to 10 of 11 that really have none."}, "notes": ["The moments are spins alone, and a site's is that within a sphere whose radius is about 0.4 of its atom's shortest bond.", "A label such as Ni1 counts that element's sites, in the structure's order.", "In our tests on oxides of divalent Mn or Ni, the gap in r²SCAN with a U was mostly too narrow, by up to 1.8 eV.", "The nearest spins form triangles, whose three spins can't all be opposed. So a non-collinear order, which this search leaves out, may be lower."], "caution": "Some of these results are doubtful; see the notes after them.", "values": {"magnetic_order": "antiferromagnetic", "kind_of_order_is_decided_in_this_method": true, "net_moment_μB_per_formula_unit": 0.0, "site_moments_μB": {"Ni1": [1.67, -1.67], "Ni2": [0.04, -0.04, 0.0], "O2": [0.06, -0.06]}, "list_of_orders": [{"order": "the ground state's order (spins opposed in 2/3 of the Ni1–Ni1 pairs at 5.67 Å and 1/3 at 7.16 Å)", "energy_meV_per_magnetic_atom": -2.0}, {"order": "spins opposed in none of the Ni1–Ni1 pairs at 5.67 Å and all at 7.16 Å", "energy_meV_per_magnetic_atom": -1.1}, {"order": "spins opposed in 2/3 of the Ni1–Ni1 pairs at 5.67 Å and 2/3 at 7.16 Å", "energy_meV_per_magnetic_atom": -0.8}, {"order": "parallel spins", "energy_meV_per_magnetic_atom": 0}]}, "structure": {"cell": {"a": 5.674, "c": 19.098}, "sites": [["Ba", "3a", 0, 0, 0], ["Ni", "3b", 0, 0, 0.5], ["Ni", "9d", 0.5, 0, 0.5], ["O", "6c", 0, 0, 0.2167], ["O", "18h", 0.1565, 0.8435, 0.1151]], "relaxed_in": "r²SCAN+U (U = 2.4 eV on Ni)", "starting_structure": "a calculated one from the Materials Project"}, "ground_state": {"method": "r²SCAN+U", "program": "dft", "energy_above_hull_meV_per_atom": 48}, "notes_on_the_results": {"notes": ["By their coarse meshes of k-points, the list's energies can be several meV off.", "Spins are opposed in 2/3 of the Ni1–Ni1 pairs at 5.67 Å and in 1/3 at 7.16 Å. The spins form alternating (101) layers, 4.8 Å apart.", "This is the lowest state found from five collinear starts. The list's distances and energies, per magnetic atom, are from rougher runs with fewer k-points, on the structure relaxed from parallel spins. With the full k-points, and relaxed only where that promised a gain, this state lies 2.1 meV per magnetic atom below parallel spins. Relaxing this order promised next to no gain, so its structure is the one to which the parallel start relaxed. The list leaves out the state without moments, which lies at +1635. The atoms that count as magnetic here are 1/4 of the Ni.", "The electrons with a U may settle in several states, and this is the lowest that a search found in this cell."]}}